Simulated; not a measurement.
{"material": "amorphous SiO₂/largely crystalline HfO₂ with an oxide layer of 50% Be and 50% Ga", "family": "dipole layers between amorphous silica and largely crystalline hafnia", "design": {"dopant": "Be", "codopant": "Ga", "share": 50}, "added_cations_1e14_per_cm2": {"Be": 3.63, "Ga": 3.63}, "method": "Learned potentials made this structure. NEP89 quenched the two films, and PET-MAD relaxed them, and then, with every mass set to 25 u, melted the middle of the stack at 5000 K, held it at 3200 K for 4.5 ps, cooled it to 1400 K in 9 ps and then to 100 K, and relaxed it. r²SCAN at 500 eV (PAW, Γ point, dipole correction) then relaxed it for up to 12 steps, towards 0.12 eV/Å. Atoms tagged 0 stayed where the potentials put them, and those tagged 2 moved as one body. The undoped stacks' and crystalline oxides' values were calculated beforehand in the DFT code, with the same PAW files. A threshold shift is the vacuum step of a blank, which is the same stack with a layer of HfO₂, less this stack's.", "check_against_measurements": "This method missed its check: for six elements, differences between mean shifts were 0.32 V off, where 0.25 was allowed and predicting no change gives 0.44. That supports a large change's direction, and not its size. The other quantities are unchecked. No measured shift was compared for Be. No measured shift was compared for Ga.", "limits": "There is no silicon channel, gate metal or fixed charge, and the layer was put at the interface by hand. The potentials have no explicit long-range electrostatics. PET-MAD's energies favour large dipoles more than r²SCAN's do, so it probably exaggerates differences between layers. The slab's free faces can set its gap. The melt's height is fixed by an assumed volume for each oxide, which the added thickness mostly repeats.", "note": "This is one small glass. Its step scatters from glass to glass by 0.6 to 1.2 V, depending on the layer, so only the mean of many is a prediction. A state's shares are as the DFT code divides it among the atoms, and another division would give other shares.", "zero_of_the_shifts": "The blank only adds HfO₂ to HfO₂, which should shift nothing, yet its vacuum step lies 0.26 ± 0.05 V from that of the stack with no layer, for an unknown cause. So the zero of these shifts is unsure by about that much, and those from the blank were mostly more negative than the measured ones.", "threshold_shift_of_all_cells_V": {"mean": 0.03, "standard_error": 0.076, "cells": 126, "mean_from_the_stack_with_no_layer": 0.293}, "r2SCAN": {"vacuum_step_hafnia_less_silica_eV": -2.614, "slab_gap_eV": 3.635, "highest_filled_state_shares": {"Si": 0.04, "O": 0.95, "Hf": 0.0, "Be": 0.0, "Ga": 0.01}, "lowest_empty_state_shares": {"Si": 0.0, "O": 0.4, "Hf": 0.6, "Be": 0.0, "Ga": 0.0}, "threshold_shift_V": 1.221, "largest_force_left_eV_per_angstrom": 0.051, "dopants": {"Be": {"effective_coordination_number": 3.07, "oxygen_bond_angstrom": 1.574, "share_of_its_oxygens_on_Si": 0.25, "share_of_its_oxygens_on_Hf": 0.67}, "Ga": {"effective_coordination_number": 4.62, "oxygen_bond_angstrom": 1.907, "share_of_its_oxygens_on_Si": 0.18, "share_of_its_oxygens_on_Hf": 0.76}}, "Si_O_Si_bridges": 45, "oxygens_on_one_Si": 6, "O_O_bonds": 0}, "structure_from_the_learned_potentials": {"cell_angstrom": [10.5, 10.5, 28.0], "elements": "Si O O O O O O O O O Si Si O Si O O O O O Si O O Si Si Si O O Si O O O O O Si Si Si Si O O O Si O Si O O Si O Si O O O O O O O Si Si O O Si O Si Si O O Si O O O O O Si Hf Hf O Hf Hf O O O Hf O Hf O O O O O O O O O O O Hf Hf O O O O O O O O O O O Hf O O O Hf O Hf Hf O Hf O O Hf O Hf Hf O O Hf O O Hf O O Hf Hf O Hf O O O Hf O Hf O O Hf O O O O Be O Be Ga O O Ga O O Be O Ga Be Ga", "tags": "010010000000111110100001100110100011110101010110101010110010011000011110111212122212222222211122112221121221121212111212122211122111212111121221111111111111111111", "positions_angstrom": [[1.001, 0.464, 6.284], [0.69, 9.632, 10.367], [0.733, 9.462, 5.658], [10.414, 1.648, 5.943], [2.497, 8.19, 11.405], [9.079, 9.995, 8.621], [3.467, 5.588, 7.496], [7.79, 6.24, 5.296], [2.524, 7.428, 5.671], [0.857, 7.606, 7.609], [3.625, 1.691, 6.748], [9.263, 5.832, 5.879], [9.394, 2.437, 12.242], [3.88, 8.992, 11.293], [7.294, 0.96, 12.558], [7.175, 3.758, 12.131], [7.09, 6.475, 11.849], [1.061, 4.887, 7.846], [0.747, 1.272, 15.447], [0.24, 6.236, 8.239], [2.949, 3.075, 7.234], [9.174, 3.035, 7.976], [0.988, 7.881, 6.007], [7.828, 5.059, 11.394], [2.613, 3.74, 11.089], [4.939, 6.402, 5.348], [7.831, 2.153, 5.918], [0.332, 2.204, 11.56], [1.322, 5.928, 12.441], [4.55, 7.909, 7.428], [5.187, 1.248, 10.486], [6.599, 3.22, 7.976], [0.977, 0.293, 7.89], [2.572, 4.368, 8.109], [7.852, 2.24, 11.792], [0.044, 0.105, 9.241], [0.075, 6.258, 11.471], [7.374, 8.891, 10.459], [10.41, 6.859, 5.286], [5.178, 8.248, 11.935], [3.802, 6.824, 6.463], [7.829, 2.26, 10.144], [9.294, 2.764, 6.352], [7.892, 4.801, 9.778], [5.089, 1.95, 6.08], [6.391, 7.7, 11.005], [2.954, 4.412, 9.661], [7.906, 3.385, 8.953], [1.296, 1.507, 12.621], [3.947, 0.714, 7.981], [3.627, 10.362, 12.145], [9.305, 6.053, 7.503], [0.022, 1.487, 10.096], [6.349, 5.993, 7.458], [3.506, 4.316, 12.298], [4.078, 1.334, 11.64], [7.565, 9.588, 8.952], [6.233, 4.165, 5.521], [10.282, 7.81, 11.866], [6.339, 5.727, 5.851], [6.504, 0.295, 8.726], [4.954, 0.322, 9.18], [1.022, 8.869, 11.778], [2.498, 0.951, 5.836], [7.126, 8.416, 7.933], [6.422, 2.822, 6.389], [9.533, 4.225, 5.626], [0.218, 6.266, 9.85], [5.706, 7.012, 9.715], [2.972, 2.169, 10.847], [4.307, 9.442, 9.782], [5.906, 7.376, 8.163], [1.504, 5.651, 14.367], [8.731, 3.348, 18.583], [6.889, 9.571, 19.01], [8.698, 7.111, 22.285], [5.118, 8.251, 18.634], [1.694, 8.365, 20.701], [8.608, 10.039, 17.076], [1.698, 0.39, 20.895], [3.447, 9.777, 21.184], [5.197, 8.365, 20.703], [8.096, 7.213, 14.649], [10.45, 5.961, 22.708], [3.447, 3.154, 22.656], [8.697, 5.638, 20.899], [10.447, 8.401, 22.657], [5.195, 3.114, 20.699], [6.943, 3.153, 22.655], [6.946, 8.403, 22.66], [3.448, 0.714, 22.709], [8.612, 7.549, 16.545], [6.564, 6.03, 15.39], [2.106, 3.443, 16.82], [3.447, 4.526, 21.184], [10.447, 9.776, 21.187], [5.113, 3.652, 14.591], [7.688, 8.975, 14.043], [10.448, 3.152, 22.654], [6.946, 0.714, 22.714], [1.698, 3.116, 20.699], [10.289, 7.1, 18.441], [1.598, 0.95, 18.111], [3.448, 5.963, 22.712], [6.883, 4.356, 19.052], [8.696, 8.365, 20.703], [5.199, 0.389, 20.895], [0.045, 0.264, 17.058], [3.669, 1.778, 18.84], [5.196, 5.64, 20.896], [0.068, 4.127, 19.105], [6.947, 9.776, 21.189], [3.324, 0.745, 15.177], [1.699, 7.11, 22.283], [5.235, 3.042, 18.494], [5.026, 1.71, 16.838], [6.736, 0.359, 17.081], [8.696, 0.389, 20.9], [5.106, 9.572, 17.109], [5.198, 1.861, 22.283], [5.189, 4.646, 17.07], [8.697, 1.861, 22.284], [5.196, 7.111, 22.285], [6.945, 5.964, 22.709], [3.377, 9.483, 19.036], [3.398, 0.352, 17.338], [7.085, 1.96, 18.262], [10.448, 0.713, 22.71], [1.698, 1.862, 22.282], [9.882, 2.019, 17.72], [3.548, 5.646, 15.228], [1.586, 8.136, 18.49], [6.946, 4.526, 21.184], [9.994, 6.312, 14.787], [10.448, 4.526, 21.184], [10.397, 9.546, 18.971], [6.759, 7.094, 18.321], [1.092, 3.844, 14.528], [8.624, 8.42, 18.454], [1.7, 5.64, 20.893], [1.714, 2.825, 18.683], [3.443, 8.404, 22.654], [8.696, 3.115, 20.701], [3.113, 5.303, 17.149], [3.456, 7.047, 18.219], [9.317, 5.354, 11.936], [1.361, 6.17, 16.618], [1.153, 9.436, 13.293], [7.264, 10.489, 13.768], [8.658, 4.853, 17.172], [5.143, 5.014, 15.321], [4.986, 1.76, 14.861], [3.364, 4.277, 18.999], [4.615, 2.034, 12.972], [1.782, 0.488, 14.022], [0.99, 3.667, 11.204], [6.576, 0.698, 15.072], [4.482, 3.584, 13.183], [1.658, 9.308, 16.907], [9.986, 6.16, 16.762], [1.266, 2.801, 15.58], [6.897, 5.582, 17.263]]}, "structure_after_r2SCAN": {"cell_angstrom": [10.5, 10.5, 28.0], "elements": "Si O O O O O O O O O Si Si O Si O O O O O Si O O Si Si Si O O Si O O O O O Si Si Si Si O O O Si O Si O O Si O Si O O O O O O O Si Si O O Si O Si Si O O Si O O O O O Si Hf Hf O Hf Hf O O O Hf O Hf O O O O O O O O O O O Hf Hf O O O O O O O O O O O Hf O O O Hf O Hf Hf O Hf O O Hf O Hf Hf O O Hf O O Hf O O Hf Hf O Hf O O O Hf O Hf O O Hf O O O O Be O Be Ga O O Ga O O Be O Ga Be Ga", "tags": "010010000000111110100001100110100011110101010110101010110010011000011110111212122212222222211122112221121221121212111212122211122111212111121221111111111111111111", "positions_angstrom": [[1.001, 0.464, 6.284], [0.701, 9.73, 10.338], [0.733, 9.462, 5.658], [10.414, 1.648, 5.943], [2.425, 8.262, 11.411], [9.079, 9.995, 8.621], [3.467, 5.588, 7.496], [7.79, 6.24, 5.296], [2.524, 7.428, 5.671], [0.857, 7.606, 7.609], [3.625, 1.691, 6.748], [9.263, 5.832, 5.879], [9.285, 2.501, 12.218], [3.814, 9.049, 11.283], [7.126, 1.072, 12.516], [7.079, 3.842, 12.108], [7.033, 6.551, 11.904], [1.061, 4.887, 7.846], [0.356, 1.479, 15.258], [0.24, 6.236, 8.239], [2.949, 3.075, 7.234], [9.174, 3.035, 7.976], [0.988, 7.881, 6.007], [7.758, 5.12, 11.367], [2.477, 3.795, 11.019], [4.939, 6.402, 5.348], [7.831, 2.153, 5.918], [0.193, 2.292, 11.469], [1.212, 6.078, 12.362], [4.55, 7.909, 7.428], [5.106, 1.331, 10.423], [6.599, 3.22, 7.976], [0.977, 0.293, 7.89], [2.572, 4.368, 8.109], [7.742, 2.323, 11.772], [0.014, 0.15, 9.207], [-0.045, 6.368, 11.409], [7.333, 8.924, 10.47], [10.41, 6.859, 5.286], [5.092, 8.269, 11.934], [3.802, 6.824, 6.463], [7.763, 2.285, 10.14], [9.294, 2.764, 6.352], [7.854, 4.824, 9.766], [5.089, 1.95, 6.08], [6.323, 7.759, 11.007], [2.94, 4.474, 9.646], [7.906, 3.385, 8.953], [1.188, 1.615, 12.512], [3.947, 0.714, 7.981], [3.573, 10.442, 12.093], [9.305, 6.053, 7.503], [-0.096, 1.541, 10.034], [6.349, 5.993, 7.458], [3.309, 4.426, 12.222], [3.967, 1.412, 11.544], [7.565, 9.588, 8.952], [6.233, 4.165, 5.521], [10.157, 7.925, 11.764], [6.339, 5.727, 5.851], [6.504, 0.295, 8.726], [4.953, 0.334, 9.165], [0.941, 8.94, 11.732], [2.498, 0.951, 5.836], [7.126, 8.416, 7.933], [6.422, 2.822, 6.389], [9.533, 4.225, 5.626], [0.162, 6.322, 9.824], [5.705, 7.015, 9.723], [2.845, 2.224, 10.759], [4.313, 9.458, 9.786], [5.906, 7.376, 8.163], [1.081, 5.86, 14.266], [8.255, 3.609, 18.334], [6.4, 9.843, 18.777], [8.19, 7.385, 22.034], [4.618, 8.502, 18.399], [1.187, 8.64, 20.449], [8.146, 10.283, 16.856], [1.19, 0.665, 20.644], [2.939, 10.052, 20.933], [4.689, 8.64, 20.451], [7.637, 7.333, 14.397], [9.943, 6.236, 22.457], [2.939, 3.429, 22.404], [8.19, 5.913, 20.648], [9.94, 8.675, 22.406], [4.688, 3.389, 20.448], [6.436, 3.428, 22.403], [6.439, 8.678, 22.409], [2.941, 0.989, 22.458], [8.104, 7.749, 16.328], [6.063, 6.246, 15.198], [1.619, 3.701, 16.603], [2.94, 4.8, 20.933], [9.94, 10.05, 20.936], [4.776, 3.834, 14.511], [7.292, 9.107, 13.867], [9.94, 3.427, 22.402], [6.439, 0.988, 22.462], [1.19, 3.39, 20.448], [9.76, 7.349, 18.254], [1.131, 1.17, 17.919], [2.94, 6.238, 22.46], [6.408, 4.645, 18.814], [8.189, 8.64, 20.451], [4.692, 0.664, 20.644], [-0.413, 0.499, 16.858], [3.169, 2.062, 18.625], [4.688, 5.914, 20.644], [-0.436, 4.423, 18.866], [6.439, 10.05, 20.938], [2.964, 0.962, 15.047], [1.191, 7.385, 22.031], [4.76, 3.298, 18.28], [4.605, 1.948, 16.687], [6.279, 0.589, 16.949], [8.189, 0.664, 20.648], [4.629, 9.823, 16.903], [4.69, 2.135, 22.031], [4.697, 4.913, 16.906], [8.189, 2.136, 22.033], [4.689, 7.385, 22.034], [6.438, 6.239, 22.458], [2.884, 9.735, 18.808], [2.939, 0.608, 17.159], [6.636, 2.23, 18.088], [9.94, 0.988, 22.458], [1.191, 2.137, 22.031], [9.477, 2.284, 17.54], [3.087, 5.841, 15.064], [1.09, 8.342, 18.224], [6.438, 4.801, 20.933], [9.575, 6.525, 14.628], [9.941, 4.801, 20.932], [9.915, 9.795, 18.726], [6.267, 7.36, 18.114], [0.605, 4.063, 14.325], [8.13, 8.659, 18.198], [1.192, 5.915, 20.641], [1.173, 3.062, 18.435], [2.936, 8.679, 22.403], [8.189, 3.39, 20.449], [2.648, 5.55, 16.99], [2.995, 7.299, 18.024], [9.24, 5.43, 11.896], [0.91, 6.506, 16.551], [0.991, 9.51, 13.248], [6.915, 10.626, 13.686], [8.174, 5.09, 16.927], [4.678, 5.233, 15.156], [4.635, 1.938, 14.727], [2.851, 4.536, 18.792], [4.483, 2.18, 12.851], [1.471, 0.613, 13.946], [0.852, 3.744, 11.082], [6.177, 0.834, 14.941], [4.289, 3.72, 13.068], [1.173, 9.539, 16.67], [9.506, 6.411, 16.572], [0.816, 3.014, 15.348], [6.422, 5.847, 17.06]]}, "run_times": ["melt and quench of 2 cells with the learned potential PET-MAD, 64 runs (162 atoms): 2,162 to 5,181 s each on 4 vCPUs (AMD EPYC, Intel Xeon).", "r²SCAN relaxation, 127 runs (162 atoms): 99 to 544 s each on 16 vCPUs (AMD EPYC, Intel Xeon).", "HSE06 single point, 4 runs (162 atoms): 390 to 727 s each on 16 vCPUs (AMD EPYC, Intel Xeon)."]}